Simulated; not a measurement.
{"formula": "Bi4Te3S3", "space_group": "R3m", "property": "surface energy and band edges", "of": {"face": "(0 0 0 1)", "terminations": ["Te, with Bi at 1.80 Å, S at 3.59 Å, Bi at 5.35 Å and S at 6.68 Å beneath it as cut", "Te, with Bi at 1.81 Å, S at 3.54 Å, Bi at 5.33 Å, Te at 7.12 Å and S at 10.04 Å beneath it as cut"]}, "method": {"name": "r²SCAN+rVV10 on a slab", "program": "dft"}, "notes": ["The cut breaks no bond between nearest neighbours.", "The slab's two sides differ, so its energy and stress are their means, and any pair of numbers is in the order of the terminations.", "The slab is bare and stoichiometric. A learned potential (PET-OMat) chose its cut.", "The values leave out spin–orbit coupling.", "The remaining notes are on the crystal's structure and ground state.", "Without spin–orbit coupling, the gap in r²SCAN+rVV10 of a compound of Pb, Bi or Po can be far wider than the real one, as it is in PbTe and Bi₂Te₃.", "With spin–orbit coupling a gap in r²SCAN+rVV10 is usually too narrow, so it needn't be nearer the real one than the gap without."], "caution": "Some of these results are doubtful; see the notes after them.", "structure": {"cell": {"a": 4.197, "c": 59.633}, "sites": [["Bi", "3a", 0, 0, 0], ["Bi", "3a", 0, 0, 0.1013], ["Bi", "3a", 0, 0, 0.4937], ["Bi", "3a", 0, 0, 0.6072], ["Te", "3a", 0, 0, 0.1907], ["Te", "3a", 0, 0, 0.4046], ["Te", "3a", 0, 0, 0.9103], ["S", "3a", 0, 0, 0.3038], ["S", "3a", 0, 0, 0.689], ["S", "3a", 0, 0, 0.7979]], "relaxed_in": "r²SCAN+rVV10", "starting_structure": "a calculated one from the Materials Project", "slab": {"atoms": 20, "thickness_A": 39.8, "surface_cell": {"a": 4.2, "b": 4.2, "gamma": 120.0}}}, "values": {"mean_surface_energy_J_per_m2": null, "ionisation_energy_eV": null, "electron_affinity_eV": null}, "ground_state": {"method": "r²SCAN+rVV10", "program": "dft", "energy_above_hull_meV_per_atom": 14, "magnetic_order": "none"}, "notes_on_the_results": {"notes": ["As cut, the slab has an electric field inside, from a polar cut or from charge that passes between its sides, and it wasn't relaxed. Another termination of this face needn't have one. Such a field tilts a slab's levels, and makes its energy depend on its thickness. So its figures are unreliable, and none is given as a value."], "on_the_method": {"known_error": "None applies, since it gives no value."}}, "run_times": {"this_property": ["The learned potential PET-OMat, first guess at the structure, which DFT may not use (10 atoms): 7 s on 4 vCPUs (Intel Xeon).", "The learned potential PET-OMat, screening and relaxations of candidate slabs (at most 128 atoms, 14 faces): 4.1 min on 16 vCPUs (Intel Xeon).", "r²SCAN+rVV10 single point, 4 runs: from 13 s (20 atoms, 49 k-points, cell with vacuum) to 30 s (10 atoms, 676 k-points) on 16 vCPUs (AMD EPYC), summing to 83 s.", "r²SCAN+rVV10 single point (10 atoms, 98 k-points): 19 s on 4 vCPUs (AMD EPYC).", "r²SCAN+rVV10 single point with band energies, 2 runs (10 atoms, bands at 1 k-point): 8 s (49 k-points) and 13 s (100 k-points) on 4 vCPUs (AMD EPYC).", "HSE06 single point with band energies (10 atoms, 49 k-points, bands at 1 k-point): 38 s on 16 vCPUs (AMD EPYC).", "Together these used 1.7 vCPU-hours.", "These runs were for 2 cuts of its faces together."]}}